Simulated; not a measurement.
{"formula": "BaSr2H6", "space_group": "Immm", "property": "effective masses", "method": {"name": "r²SCAN without spin–orbit coupling or phonons, as the bare bands' conductivity masses, averaged over each edge's carriers at 300 K", "program": "The DFT code and BoltzTraP2 26.3.1", "known_error": "In our tests against HSE06 with spin–orbit coupling, r²SCAN's mean masses were 8% off for the electrons of 12 semiconductors and 13% off for the holes of nine, which were mostly too light."}, "notes": ["A carrier's mass is the harmonic mean over directions.", "The distance to the next band is the least at one k-point, among the states within 0.1 eV of the edge.", "Coordinates of k are in the reciprocal axes of the conventional cell.", "The remaining notes are on the crystal's structure and ground state.", "The gap in r²SCAN is typically 20 to 30% too narrow, by our tests."], "structure": {"cell": {"a": 4.251, "b": 6.04, "c": 12.721}, "sites": [["Ba", "2a", 0, 0, 0], ["Sr", "4i", 0, 0, 0.3315], ["H", "4h", 0, 0.2328, 0.5], ["H", "8l", 0, 0.2584, 0.1727]], "relaxed_in": "r²SCAN", "starting_structure": "a calculated one from the Alexandria database"}, "values": {"electron_mass_mₑ": 0.54, "electron_masses_by_direction_mₑ": {"along c": 0.5, "along a": 0.51, "along b": 0.62}, "electron_density_of_states_mass_mₑ": 1.1, "effective_density_of_conduction_states_at_300_K_per_cm3": 2.9e+19, "conduction_bottom_at": "zone-boundary point k = (0.5, 0, 0.5)", "distance_to_the_next_conduction_band_eV": 0.84, "hole_mass_mₑ": 0.42, "hole_density_of_states_mass_mₑ": 0.41, "effective_density_of_valence_states_at_300_K_per_cm3": 6.5e+18, "valence_top_at": "Γ", "distance_to_the_next_valence_band_eV": 1.36}, "ground_state": {"method": "r²SCAN", "program": "dft", "energy_above_hull_meV_per_atom": 43, "magnetic_order": "none"}, "run_times": {"this_property": ["r²SCAN single point with band energies (9 atoms, 72 k-points, bands at 65 k-points): 13 s on 4 vCPUs (Intel Xeon).", "r²SCAN single point with band energies, 5 runs (9 atoms, 72 k-points): from 5 s (bands at 258 k-points) to 11 s (bands at 320 k-points) on 16 vCPUs (Intel Xeon), summing to 38 s.", "BoltzTraP2, band interpolation and Boltzmann transport (9 atoms, 2 bands, 668 irreducible k-points): 24 s on 4 vCPUs (AMD EPYC).", "Together these used 13 vCPU-minutes."]}}